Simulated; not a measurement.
{"formula": "LaAgSb2", "space_group": "P4/nmm", "property": "the elastic constants, and the bulk, shear and Young's moduli, in a hybrid", "method": {"name": "small strains in a hybrid, starting from the crystal as relaxed in r²SCAN0", "program": "dft", "run_in": "r²SCAN0", "as_run": ["There are no elastic constants in r²SCAN0. A strained cell's energy doesn't fit a stress that is linear in the strain, as happens near an instability. That was in r²SCAN at r²SCAN0's lattice, where the cells are first relaxed, so none was run in r²SCAN0."], "in_general": "The crystal is strained slightly along each independent direction, in the hybrid that relaxed it and its own magnetic order. Each cell's atoms are relaxed on a coarse k-mesh, and r²SCAN's change of stress on a fine one corrects for that, except in a magnetic or correlated insulator, or where a strain nearly closes r²SCAN's gap. The moduli are Hill's means at 0 K. The DFT code relaxes the crystal and each strained cell's atoms, and gives the stresses. Our own scripts combine them and fit the constants."}, "structure": {"origin_choice": 2, "cell": {"a": 4.377, "c": 11.125}, "sites": [["La", "2c", 0.25, 0.25, 0.262], ["Ag", "2a", 0.75, 0.25, 0], ["Sb", "2b", 0.75, 0.25, 0.5], ["Sb", "2c", 0.25, 0.25, 0.8323]], "relaxed_in": "r²SCAN0", "starting_structure": "a calculated one from the Materials Project"}, "values": {"bulk_modulus_in_GPa": null, "shear_modulus_in_GPa": null, "Young's_modulus_in_GPa": null}, "notes_on_the_results": {"notes": ["There are no elastic constants in r²SCAN0. A strained cell's energy doesn't fit a stress that is linear in the strain, as happens near an instability. That was in r²SCAN at r²SCAN0's lattice, where the cells are first relaxed, so none was run in r²SCAN0."]}, "run_times": {"this_calculation": ["r²SCAN relaxation in a fixed cell for the elastic constants, 5 runs (8 atoms, 1,536 k-points): from 29 s (3 steps) to 3.1 min (8 steps) on 16 vCPUs, summing to 10 min."]}}